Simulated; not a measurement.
{"formula": "CdSiP2", "space_group": "I-42d", "property": "the band gap in the modified Becke–Johnson potential, a semilocal stand-in for a hybrid", "method": {"name": "the mBJ potential, starting from the crystal as relaxed in r²SCAN", "program": "VASP 6.6.1", "run_in": "mBJ", "in_general": "Tran and Blaha's potential (2009) is made for gaps. It is self-consistent on the ground state's structure and magnetic order, without spin–orbit coupling. In our tests against measured gaps, it erred by 0.2 eV without bias for 29 common s–p semiconductors, where r²SCAN was 0.55 too low. mBJ averaged 0.7 too low for wide-gap insulators, 0.4 for empty d shells and 1.3 for copper(I). Open d shells can be far off. VASP gives the potential and its levels, and our own scripts find the band edges.", "caveats": ["The authors of mBJ fitted its two parameters to the measured band gaps of 23 solids, and this crystal may have been among them."]}, "structure": {"cell": {"a": 5.696, "c": 10.476}, "sites": [["Cd", "4a", 0, 0, 0], ["Si", "4b", 0, 0, 0.5], ["P", "8d", 0.2963, 0.25, 0.125]], "relaxed_in": "r²SCAN", "starting_structure": "a calculated one from the Open Quantum Materials Database"}, "values": {"band_gap_in_mBJ_in_eV": 2.02, "excess_of_the_least_direct_gap_over_the_band_gap_in_mBJ_in_eV": 0}, "notes_on_the_results": {"notes": ["Band gap in mBJ, by VASP, on the structure that r²SCAN gave: 2.02 eV, direct, at Γ.", "The potential's strength c, which follows from the cell's mean of |∇ρ|/ρ, is 1.20. Becke and Johnson's own potential has c = 1.", "Band gap in r²SCAN itself, by our DFT code in the ground state: 1.60 eV, direct, at Γ."]}, "run_times": {"this_calculation": ["VASP, mBJ ground state and band-edge search (8 atoms, 75 k-points): 79 s on 16 vCPUs (AMD EPYC)."]}}